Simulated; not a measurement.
{"formula": "GdYI6", "space_group": "C2", "property": "Bader charges", "method": {"name": "r²SCAN+rVV10, with Bader's analysis of the density", "program": "our DFT code", "known_error": "In our tests on over 100 crystals, our DFT code's and VASP's mean charges of an element differed by 0.01 e in the median, and by about 0.3 e at most, in perchlorates, where our DFT code's match a calculation with all the electrons."}, "notes": ["A Bader charge is not an oxidation state: in a salt it's usually smaller, and in an alloy it also counts how the atoms share the space.", "Our own script averages the atoms' charges, and gives any maximum of the density on a bond between two like atoms of a non-metal or metalloid to those atoms.", "The values leave out spin–orbit coupling.", "The remaining notes are on the crystal's structure and ground state.", "The gap of a halide in r²SCAN+rVV10 is typically 25 to 35% too narrow, by our tests.", "With spin–orbit coupling a gap in r²SCAN+rVV10 is usually too narrow, so it needn't be nearer the real one than the gap without.", "r²SCAN+rVV10 can choose the wrong magnetic order, or give one to a crystal that really has none."], "caution": "The crystal's structure or ground state is in some doubt; see the notes after the results.", "structure": {"cell": {"a": 7.535, "b": 13.038, "c": 7.435, "beta": 109.68}, "sites": [["Gd", "2a", 0, 0, 0], ["Y", "2a", 0, 0.6669, 0], ["I", "4c", 0.2401, 0.8322, 0.254], ["I", "4c", 0.2447, 0.6636, 0.7504], ["I", "4c", 0.2483, 0.0048, 0.7499]], "relaxed_in": "r²SCAN+rVV10", "starting_structure": "a calculated one from the Open Quantum Materials Database"}, "values": {"mean_charges_e": {"Gd": 1.88, "Y": 1.97, "I": -0.64}, "mean_basin_volumes_Å3": {"Gd": 18.1, "Y": 15.8, "I": 51.0}}, "ground_state": {"method": "r²SCAN+rVV10", "program": "our DFT code", "energy_above_hull_meV_per_atom": 3, "magnetic_order": "ferromagnetic", "kind_of_order_is_decided_in_this_method": false}, "notes_on_the_results": {"notes": ["The remaining notes are on the crystal's structure and ground state.", "The magnetic order is undecided, since the lowest states are too close to rank with confidence. The spins lie 7.4 Å or more apart and hardly couple, so they would be paramagnetic at all but the lowest temperatures."]}, "run_times": {"this_property": ["Our DFT code, r²SCAN+rVV10 single point with Bader charges (8 atoms, 150 k-points, spin-polarised): 2.8 min on 16 vCPUs (Intel Xeon)."]}}